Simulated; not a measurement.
{"formula": "Y3ZrPt12", "space_group": "P4/mmm", "property": "electric field gradients and quadrupole couplings", "method": {"name": "r²SCAN", "program": "dft", "known_error": "These runs use's own PAW data, which differ from the ground state's."}, "notes": ["The gradients are for atoms at rest. Vzz is the tensor's principal value of largest size. A coupling is the size of eQVzz/h, for the isotope's tabulated quadrupole moment Q (Stone, IAEA, INDC(NDS)-0833, 2021). A site's number counts its element's sites in the structure's order.", "Spin–orbit coupling is left out, which can move the gradients at and beside Pt. In our tests it moved some heavy elements' by next to nothing, and Bi's in Bi₂Se₃ by over half."], "caution": "Some of these results are doubtful; see the notes after them.", "values": {"sites": {"Y1": {"Vzz_1e21_V_per_m2": null}, "Y2": {"Vzz_1e21_V_per_m2": 0.48, "asymmetry": 0.0}, "Zr": {"Vzz_1e21_V_per_m2": -1.11, "asymmetry": 0.0, "isotope": "91Zr", "quadrupole_coupling_size_MHz": 4.71, "highest_NQR_line_MHz": 1.41}, "Pt1": {"Vzz_1e21_V_per_m2": -10.7, "asymmetry": 0.0, "Vzz_axis": "along c"}, "Pt2": {"Vzz_1e21_V_per_m2": -7.16, "asymmetry": 0.0, "Vzz_axis": "along c"}, "Pt3": {"Vzz_1e21_V_per_m2": -10.1, "asymmetry": 0.0, "Vzz_axis": "along c"}, "Pt4": {"Vzz_1e21_V_per_m2": -9.72, "asymmetry": 0.02, "Vzz_axis": "at right angles to c"}, "Pt5": {"Vzz_1e21_V_per_m2": -9.15, "asymmetry": 0.07, "Vzz_axis": "at right angles to c"}}}, "structure": {"cell": {"a": 4.076, "c": 16.314}, "sites": [["Y", "1a", 0, 0, 0], ["Y", "2g", 0, 0, 0.2513], ["Zr", "1b", 0, 0, 0.5], ["Pt", "1c", 0.5, 0.5, 0], ["Pt", "1d", 0.5, 0.5, 0.5], ["Pt", "2h", 0.5, 0.5, 0.2536], ["Pt", "4i", 0, 0.5, 0.1264], ["Pt", "4i", 0, 0.5, 0.3807]], "relaxed_in": "r²SCAN", "starting_structure": "a calculated one from the Alexandria database"}, "ground_state": {"method": "r²SCAN", "program": "dft", "energy_above_hull_meV_per_atom": 1, "magnetic_order": "none"}, "notes_on_the_results": {"notes": ["In 10²¹ V/m², Vzz comes out as +0.02 (asymmetry 0.00) at Y1. That isn't given as a value, since it changes much with the k-points.", "By Löwdin's projections in the DFT code, Pt1's d orbitals hold 9.02 electrons, and dxy + dx²−y² − (dxz + dyz)/2 − dz² is +0.07, with z along the axis of Vzz; Pt3's d orbitals hold 9.02 electrons, and dxy + dx²−y² − (dxz + dyz)/2 − dz² is +0.06, with z along the axis of Vzz; Pt4's d orbitals hold 9.01 electrons, and dxy + dx²−y² − (dxz + dyz)/2 − dz² is +0.06, with z along the axis of Vzz. These counts move charge from anions to cations, so they compare only between sites with like neighbours, and to about 0.03 electron. A positive imbalance makes Vzz more positive, but uneven p orbitals, which aren't counted, often outweigh it.", "The gradient at Pt1, Pt2, Pt3, Pt4 and Pt5 is what is left of large parts that cancel.", "At Y2 and Zr, a coarser mesh of k-points may change the gradient by up to a quarter, or by 0.04 × 10²¹ V/m² where it is small.", "We haven't compared a gradient at Pt1, Pt2, Pt3, Pt4 and Pt5 with measurement, so the known error doesn't cover it."]}, "run_times": {"this_property": ["r²SCAN single point with electric field gradients (16 atoms, 676 k-points): 2.1 min on 4 vCPUs (Intel Xeon).", "r²SCAN single point with electric field gradients on a coarser k-mesh as a check (16 atoms, 324 k-points): 57 s on 4 vCPUs (Intel Xeon).", "r²SCAN single point (16 atoms, 768 k-points): 25 s on 16 vCPUs (AMD EPYC).", "Together these used 19 vCPU-minutes."]}}